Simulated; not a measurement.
{"fragment": "SiHCl2", "formula": "SiHCl2", "covered_by": "Ni*, 9 in the cell, or 7.8 a nm²", "face": "NiSi(111)", "about": "Part of a network of reactions for the thermal atomic layer deposition of NiSi on itself. The slab was cut from the crystal at rev-vdW-DF2's lattice (a = 5.156, b = 3.364, c = 5.600 Å), and is 8.2 Å thick, with its lowest 57% of atoms held and Ni and Si outermost. In rev-vdW-DF2 it had the lowest surface energy, by only 1 to 3%, of 39 endings of 9 low-index faces that aren't polar, each in its smallest cell, at chemical potentials midway between those of the film's equilibria with its two neighbouring solids. In rev-vdW-DF2's tests of this slab with Cl, CO and an adatom, a finer k-mesh than the energies' moved an energy of adsorption by up to 0.01 eV (0.8%), a wider cell (where the site was the same) by 0.009 eV (0.7%), and more held layers by 0.03 eV (2.3%), where the percentages are of those energies' mean size.", "method": "Plane-wave PAW DFT in our DFT code. rev-vdW-DF2 made the structures and vibrations, from starts that learned potentials proposed, and r²SCAN+rVV10, optB88-vdW and RPBE are single points on those structures. optB88-vdW is close kin to rev-vdW-DF2, so their agreement shows little. RPBE has no dispersion, so it binds large fragments too weakly, to the slab and to each other. A star marks what is adsorbed. Energies are electronic, with no zero-point energy unless they say so. PET-MAD ran with D3 dispersion. The slab is Ni42Si48, with its lowest 51 atoms held, in a cell of 1.16 nm² by 25 Å, with a dipole correction. Its k-mesh is 2×2 shifted for structures and 3×3 shifted for energies, which are extrapolated from a Gaussian smearing of 0.2 eV. Each energy had a search for lower electronic states. rev-vdW-DF2's also tested for a magnet, and the other methods have spin only where it found one. But r²SCAN+rVV10, which favours magnets, was tried with spin on this layer in any case. In a bond or a structure the slab's atoms are marked (s) and the layer's (l), and z is from the slab's highest atom under the layer alone. Atoms count as bonded within 1.22 times the sum of their covalent radii plus 0.1 Å, and hollows of different stacking aren't told apart. Wavenumbers are with the slab held still, so by the reduced mass the stretch of a bond to one of its atoms is too low, by up to about half where that atom is much the lighter. The layer is held still too, so the stretch of a heavy atom's bond to one of its light atoms can be several times too low. The layer serves as the surface. Its atoms stay near their places in the lowest arrangement found in which all touch the slab, and none of the slab's moves by over about 1.8 Å. Each energy is taken against that layer alone. Whatever the equation names is added to the whole layer. Whether such a layer would form, or last at a process's temperature, isn't tested here.", "the_layer_alone_in_rev-vdW-DF2": {"copies_by_their_bonds": {"Ni to 1 Ni and 3 Si": 6, "Ni to 2 Ni and 3 Si": 3}, "contacts_of_bonding_length_between_copies": {"Ni–Ni": 9}}, "known_errors": ["Against 9 binding energies of H, O and small molecules on Ru, Rh and Ir, derived from measurements, the mean absolute error was 0.33 eV (29% of the mean size) in rev-vdW-DF2, 0.49 (43%) in r²SCAN+rVV10, 0.33 (29%) in optB88-vdW and 0.29 (25%) in RPBE. In rev-vdW-DF2, all of them were too strong. RPBE's error is mostly that of NH₃ and two alkanes, which it binds too weakly or not at all. In rev-vdW-DF2, 7 differences between them of over 0.2 eV (0.61 on average) were 25% off, and 100% had the right sign. So rev-vdW-DF2 missed our pass mark (0.2 eV and 25%, with differences under 50% off and 85% right in sign). Trends between faces are barely tested. No measured case had a halogen, a precursor or a large ligand, or was on Mo or a compound.", "That check is of clean faces. Among spectators only two values were checked, water's binding among O on Ru and CO's barrier to burning among O on Rh (with 0.44 of a layer, against the measured 0.5), and the mean absolute error was 0.18 eV (20% of the mean size) in rev-vdW-DF2, 0.33 (37%) in r²SCAN+rVV10, 0.18 (21%) in optB88-vdW and 0.27 (30%) in RPBE. These are too few for a pass.", "A lower arrangement may exist. A fragment that is no step's reactant has seldom had such a start.", "Of 161 random states and tops on covered faces, a search twice as long from another seed found one lower by over 0.1 eV for 29 (18%), by 1.12 eV at most, and only a higher one for 25. It found one for 1 of the 2 that had none.", "In 14 random cases with no spin in the narrower cells, VASP's r²SCAN+rVV10 gave the saddles' heights over their two ends within 0.008 eV of this program's on average (1.0% of their mean size), and 0.04 eV at worst."], "search": "The learned potential PET-MAD relaxed 112 starts, and then 64 changes to the lowest. Another learned potential relaxed the lowest again, with more starts. DFT relaxed 5 of the proposed structures.", "reaction": "2 HCl(g) + SiH4(g) → SiHCl2* + 2.5 H2(g)", "its_energy_eV": {"covered": {"rev-vdW-DF2": -3.45, "r²SCAN+rVV10": -3.79, "optB88-vdW": -3.47, "RPBE": -2.47, "range": "1.32 eV, 40% of their mean size (0.34 eV without RPBE)", "signs": "agree"}, "clean": {"rev-vdW-DF2": -2.65, "r²SCAN+rVV10": -2.81, "optB88-vdW": -2.76, "RPBE": -1.89}}, "rise_from_the_clean_face_eV": {"rev-vdW-DF2": -0.79, "r²SCAN+rVV10": -0.98, "optB88-vdW": -0.71, "RPBE": -0.58, "range": "0.40 eV, 52% of their mean size (0.27 eV without RPBE)", "signs": "agree"}, "in_rev-vdW-DF2": {"bonded": "Cl to 1 Ni (×2); Si to 2 Ni", "bonded_on_the_clean_face": "Si to 1 Si", "bonds_to_the_slab_Å": {"Cl1–Ni(l)": [2.34], "Si2–Ni(l)": [2.2, 2.43], "Cl4–Ni(l)": [2.58]}, "own_bonds_Å": {"Cl1–Si2": 2.22, "Si2–H3": 1.49, "Si2–Cl4": 2.15}, "bader_charge_e": -0.09, "bader_charges_e": {"Cl1": -0.66, "Si2": 1.88, "H3": -0.62, "Cl4": -0.69}, "work_function_eV": {"the_layer_alone": 4.85, "with_it": 4.99}, "wavenumbers_cm-1": "40 48 66 82 151 170 304 352 431 688 721 2144", "structure_Å": "Cl1 0.00 0.00 3.02; Si2 -0.66 -2.03 2.42; H3 -1.96 -2.10 3.14; Cl4 0.57 -3.37 3.57; Ni(l) -0.09 0.85 0.84; Ni(l) -0.40 -1.66 0.28; Ni(l) 0.22 -3.84 1.05"}, "doubts": ["Some of these results are doubtful; see the notes after them."], "notes_on_the_results": {"doubts": ["In rev-vdW-DF2 1 of 5 starts of SiHCl2* didn't stay as they were. The lowest of those became SiCl2* + H*, 0.08 eV below the given state, which may be short-lived."]}, "run_times": ["a search for a fragment's layers with the learned potential PET-MAD (117 atoms): 2,787 s on 16 vCPUs (AMD EPYC).", "anneals by molecular dynamics, and relaxations with a learned potential, and not DFT (99 atoms): 106 s on one shared H100.", "relaxations with a learned potential, and not DFT, 2 runs (99 to 103 atoms): 1 to 15 s each on one shared H100.", "rev-vdW-DF2 relaxation of a slab in our DFT code, 9 runs (99 to 103 atoms): 80 to 938 s each on 16 vCPUs (AMD EPYC, Intel Xeon).", "rev-vdW-DF2 single point on a slab in our DFT code, with a search for lower electronic states, 4 runs (99 to 103 atoms): 52 to 701 s each on 16 vCPUs (AMD EPYC, Intel Xeon).", "a search for a fragment's poses with the learned potential PET-MAD (103 atoms): 842 s on 16 vCPUs (Intel Xeon).", "r²SCAN+rVV10 single point on a slab in our DFT code, with a search for lower electronic states, 3 runs (99 to 103 atoms): 136 to 349 s each on 16 vCPUs (AMD EPYC, Intel Xeon).", "optB88-vdW single point on a slab in our DFT code, with a search for lower electronic states, 2 runs (99 to 103 atoms): 61 to 72 s each on 16 vCPUs (AMD EPYC, Intel Xeon).", "RPBE single point on a slab in our DFT code, with a search for lower electronic states, 2 runs (99 to 103 atoms): 71 to 110 s each on 16 vCPUs (AMD EPYC, Intel Xeon).", "rev-vdW-DF2 force constants of an adsorbate by finite differences in our DFT code (103 atoms): 387 s on 16 vCPUs (AMD EPYC).", "r²SCAN+rVV10 single point on a slab in our DFT code, with a search for lower electronic states (103 atoms): 378 s on 32 vCPUs (AMD EPYC)."]}